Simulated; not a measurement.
{"formula": "Zr4Ir3Pt", "space_group": "Pm", "property": "electric field gradients and quadrupole couplings", "method": {"name": "r²SCAN", "program": "dft", "known_error": "These runs use's own PAW data, which differ from the ground state's."}, "notes": ["The gradients are for atoms at rest. Vzz is the tensor's principal value of largest size. A coupling is the size of eQVzz/h, for the isotope's tabulated quadrupole moment Q (Stone, IAEA, INDC(NDS)-0833, 2021). A site's number counts its element's sites in the structure's order.", "Spin–orbit coupling is left out, which can move the gradients at and beside Ir and Pt. In our tests it moved some heavy elements' by next to nothing, and Bi's in Bi₂Se₃ by over half.", "We haven't compared a gradient at Pt with measurement, so the known error doesn't cover it."], "caution": "Some of these results are doubtful; see the notes after them.", "structure": {"cell": {"a": 5.409, "b": 4.411, "c": 6.226, "beta": 89.81}, "sites": [["Zr", "1a", 0, 0, 0], ["Zr", "1a", 0.2209, 0, 0.4883], ["Zr", "1b", 0.4987, 0.5, 0.8463], ["Zr", "1b", 0.7185, 0.5, 0.343], ["Ir", "1a", 0.5331, 0, 0.1205], ["Ir", "1a", 0.6867, 0, 0.6267], ["Ir", "1b", 0.1947, 0.5, 0.2144], ["Pt", "1b", 0.019, 0.5, 0.7138]], "relaxed_in": "r²SCAN", "starting_structure": "a guess, made by putting other elements into another crystal's structure, and relaxing or resizing it with learned potentials"}, "values": {"sites": {"Zr1": {"Vzz_1e21_V_per_m2": 7.11, "asymmetry": 0.5, "isotope": "91Zr", "quadrupole_coupling_size_MHz": 30.2, "highest_NQR_line_MHz": 8.69}, "Zr2": {"Vzz_1e21_V_per_m2": 6.2, "asymmetry": 0.53, "isotope": "91Zr", "quadrupole_coupling_size_MHz": 26.4, "highest_NQR_line_MHz": 7.54}, "Zr3": {"Vzz_1e21_V_per_m2": 7.05, "asymmetry": 0.23, "isotope": "91Zr", "quadrupole_coupling_size_MHz": 30.0, "highest_NQR_line_MHz": 8.91}, "Zr4": {"Vzz_1e21_V_per_m2": 5.5, "asymmetry": 0.13, "isotope": "91Zr", "quadrupole_coupling_size_MHz": 23.4, "highest_NQR_line_MHz": 7.0}, "Ir1": {"Vzz_1e21_V_per_m2": 13.6, "asymmetry": 0.47, "Vzz_axis": "at 86° to its shortest bond (to Zr)", "isotope": "191Ir", "quadrupole_coupling_size_MHz": 269, "highest_NQR_line_MHz": 139}, "Ir2": {"Vzz_1e21_V_per_m2": 12.8, "asymmetry": 0.64, "Vzz_axis": "at 82° to its shortest bond (to Zr)", "isotope": "191Ir", "quadrupole_coupling_size_MHz": 252, "highest_NQR_line_MHz": 134}, "Ir3": {"Vzz_1e21_V_per_m2": 20.7, "asymmetry": 0.4, "Vzz_axis": "at 88° to its shortest bond (to Zr)", "isotope": "191Ir", "quadrupole_coupling_size_MHz": 408, "highest_NQR_line_MHz": 209}, "Pt": {"Vzz_1e21_V_per_m2": 15.7, "asymmetry": 0.71}}}, "ground_state": {"method": "r²SCAN", "program": "dft", "energy_above_hull_meV_per_atom": 13, "magnetic_order": "none"}, "notes_on_the_results": {"notes": ["By Löwdin's projections in the DFT code, Ir1's d orbitals hold 8.05 electrons, and dxy + dx²−y² − (dxz + dyz)/2 − dz² is −0.02, with z along the axis of Vzz; Ir2's d orbitals hold 8.07 electrons, and dxy + dx²−y² − (dxz + dyz)/2 − dz² is +0.01, with z along the axis of Vzz; Ir3's d orbitals hold 8.07 electrons, and dxy + dx²−y² − (dxz + dyz)/2 − dz² is −0.04, with z along the axis of Vzz. These counts move charge from anions to cations, so they compare only between sites with like neighbours, and to about 0.03 electron. A positive imbalance makes Vzz more positive, but uneven p orbitals, which aren't counted, often outweigh it.", "The gradient at Pt is what is left of large parts that cancel.", "The gradient at Ir1, Ir2 and Ir3 is less sure than the known error says.", "At Zr1, Zr2, Zr3, Zr4 and Pt, a coarser mesh of k-points may change the gradient by up to a quarter, or by 0.04 × 10²¹ V/m² where it is small."]}, "run_times": {"this_property": ["r²SCAN single point with electric field gradients (8 atoms, 2,574 k-points): 94 s on 16 vCPUs (Intel Xeon).", "r²SCAN single point with electric field gradients on a coarser k-mesh as a check (8 atoms, 1,200 k-points): 2.2 min on 4 vCPUs (Intel Xeon).", "r²SCAN single point (8 atoms, 576 k-points): 23 s on 16 vCPUs (AMD EPYC).", "Together these used 40 vCPU-minutes."]}}